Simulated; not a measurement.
{"formula": "Cs6Ag2O", "space_group": "P6_3mc", "property": "plasma frequency and Fermi velocity", "method": {"name": "r²SCAN", "program": "The DFT code and BoltzTraP2 26.3.1", "known_error": "In our tests on 28 metals, its plasma frequencies missed the measured ones by 13% in the median and were mostly too high, most of all in the magnets Fe and FeSn, at 1.7 and 2.6 times the measured."}, "notes": ["BoltzTraP2 interpolated the bands from 1000 irreducible k-points. The sums over the Fermi surface are at 300 K, without spin–orbit coupling. The plasma frequency is Drude's, unscreened. All electrons are taken to have one mean free path λ, which isn't calculated. Correlations that make electrons heavier are left out."], "values": {"plasma_frequency_eV": 1.44, "rms_fermi_velocity_1e5_m_per_s": 2.89, "resistivity_times_mean_free_path_1e-16_ohm_m2": 71.4, "lowest_plasma_frequency_eV": 1.25, "highest_plasma_frequency_eV": 1.53, "resistivity_times_mean_free_path_along_best_axis_1e-16_ohm_m2": 67.1, "resistivity_times_mean_free_path_along_worst_axis_1e-16_ohm_m2": 81.9}, "structure": {"cell": {"a": 8.443, "c": 14.546}, "sites": [["Cs", "6c", 0.1693, 0.8307, 0], ["Cs", "6c", 0.4899, 0.5101, 0.2212], ["Ag", "2a", 0, 0, 0.2171], ["Ag", "2b", "1/3", "2/3", 0.4935], ["O", "2b", "1/3", "2/3", 0.1056]], "relaxed_in": "r²SCAN", "starting_structure": "a calculated one from the Alexandria database"}, "ground_state": {"method": "r²SCAN", "program": "dft", "energy_above_hull_meV_per_atom": 79, "magnetic_order": "none"}, "notes_on_the_results": {"notes": ["The plasma frequency is 1.53 eV in the ab plane and 1.25 along c, with a root mean square of 1.44. On their own k-mesh, these sums have 0.47 states per eV and atom at the Fermi level.", "The resistivity times λ is 67.1 × 10⁻¹⁶ Ω m² in the ab plane and 81.9 along c, with a harmonic mean of 71.4."]}, "run_times": {"this_property": ["r²SCAN single point with band energies, 11 runs (18 atoms, 75 k-points): from 23 s (bands at 64 k-points) to 6.1 min (bands at 1,000 k-points) on 16 vCPUs, summing to 22 min.", "BoltzTraP2, band interpolation and Boltzmann transport, 6 runs (18 atoms, 6 bands): from 2 s (21 irreducible k-points) to 13 s (1,000 irreducible k-points) on 4 vCPUs (AMD EPYC), summing to 25 s.", "Together these used 6.0 vCPU-hours."]}}